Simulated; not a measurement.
{"formula": "Sr3TeS2", "space_group": "Immm", "property": "point defect", "of": {"defect": "Te on S's site"}, "method": {"name": "r²SCAN+rVV10 supercell at one k-point, searched from several starting structures in PBEsol, corrected for its size, and set against HSE06's band edges", "program": "VASP 6.6.1, with our DFT code for the band edges and the permittivity, and pydefect 0.10.1 for the correction", "known_error": "This sort of defect wasn't checked systematically, but donors' levels deeper than 0.1 eV were 0.4 eV from measured ones on average, and anion vacancies' 0.6 eV, and localised holes were up to 0.8 eV too deep; formation energies were 0.5 eV off for Schottky and Frenkel pairs, nearly all in halides, and a like calculation of neutral oxygen vacancies was 0.8 eV off."}, "notes": ["Charges from +4 to −2 were calculated, in a supercell of 48 atoms whose images lie 10.8 Å apart. There, at one mean-value k-point, away from Γ, VASP relaxed 28 defect structures with PBEsol, and then, with r²SCAN+rVV10, the best at each charge that the defect held. A relaxation stops, often at its first step in the second functional, once it is predicted to gain under 4 meV more in the first or 8 meV in the second, and that gain is counted. One that runs out of steps may have up to 50 meV left. The size correction (after Kumagai and Oba) uses a static permittivity of 10.6 to 14.2 by axis.", "The remaining notes are on the crystal's structure and ground state.", "The gap in r²SCAN+rVV10 is typically 20 to 30% too narrow, by our tests.", "With spin–orbit coupling a gap in r²SCAN+rVV10 is usually too narrow, so it needn't be nearer the real one than the gap without."], "caution": "Some of these results are doubtful; see the notes after them.", "structure": {"cell": {"a": 4.384, "b": 6.296, "c": 13.246}, "sites": [["Sr", "2a", 0, 0, 0], ["Sr", "4i", 0, 0, 0.3176], ["Te", "2d", 0.5, 0, 0.5], ["S", "4j", 0.5, 0, 0.165]], "relaxed_in": "r²SCAN+rVV10", "starting_structure": "a calculated one from the Alexandria database"}, "values": {"host_band_gap_eV": 2.65, "stable_charges": [1, 0], "transition_levels": [{"charges": "+1/0", "above_valence_band_eV": 0.01, "below_conduction_band_eV": 2.64, "kind": "hole localised at the defect"}], "formation_energy_with_fermi_level_at_valence_band_top_eV": {"+1": 0.15, "0": 0.16}, "formation_energy_with_fermi_level_in_mid_gap_eV": 0.16, "growth_for_these_energies": {"favours_the_defect": "most", "chemical_potentials_from_elements_at_0_K_eV": {"Te": 0.0, "S": -0.9}, "in_equilibrium_with": ["the phases into which the crystal would decompose, in its place", "solid SrS from the Materials Project", "solid SrTe from the Materials Project"]}, "unpaired_electrons": {"+1": 1, "0": 0}}, "ground_state": {"method": "r²SCAN+rVV10", "program": "our DFT code", "energy_above_hull_meV_per_atom": 55, "magnetic_order": "none"}, "notes_on_the_results": {"notes": ["Aligned by the mean electrostatic potential, HSE06's valence-band top lies 0.30 eV below r²SCAN+rVV10's, and its conduction-band bottom 0.19 eV above r²SCAN+rVV10's, whose gap is 2.16 eV with the supercell's settings. These values leave out spin–orbit coupling, which narrows the ground state's gap by 0.10 eV. Unless it is said below, a deep level stays put while those edges move, so its depth changes by that edge's shift.", "At the level (+1/0) the hole is localised on a pair of Te that were 4.38 Å apart. Its energy is taken from the orbital that it empties, in the distorted cell with that orbital filled, since r²SCAN would spread it out, and moves with the valence-band top from r²SCAN to HSE06.", "At a charge of 0, it has 6 Sr at 3.16 to 3.29 Å, where S had 6 Sr at 2.98 to 3.16 Å. At a charge of +1 the defect has the localised hole. It is shared by two Te, which close from 4.38 to 4.16 Å and hold 32% and 29% of its orbital.", "These energies put the crystal 55 meV per atom above its competing phases of other formulas, so it is taken as level with them, which narrows the chemical potentials' range or fixes them.", "These further numbers aren't settled. The distortion that traps the hole costs 0.38 eV, so that its light would peak at 2.26 eV.", "With the Fermi level at the valence-band top, the formation energy is 3.37 eV at a charge of +4 and 1.71 eV at +2. By these runs those charges are never stable, and in a larger cell the defect may not keep them.", "No growth is in equilibrium with so unstable a crystal. Its own atoms' chemical potentials are on average 0.06 eV higher than those that are used, and one element's may be many times that, which would shift the formation energies, but not the levels.", "The level (+1/0) lies so near the valence-band top that the charge +1 may not be stable. An electron that might trap itself beside it wasn't sought. Only the nearest neighbours are listed, so longer bonds may be left out. HSE06 often makes so wide a gap too narrow, by a few tenths of an eV or, in the widest, by over 2 eV, so levels may lie further from one edge or both than is given, and one just inside the true gap may be missed. The edges' error also passes into the formation energies of charged states, and of those with a shallow or localised carrier."]}, "run_times": {"this_property": ["Our DFT code, r²SCAN single point, 2 runs (6 atoms): 6 s (48 k-points) and 10 s (192 k-points) on 4 vCPUs (AMD EPYC).", "Our DFT code, r²SCAN single point with band energies, 3 runs (6 atoms): from 8 s (48 k-points, bands at 24 k-points) to 13 s (48 k-points, bands at 78 k-points) on 4 vCPUs, summing to 31 s.", "Our DFT code, HSE06 single point with band energies (6 atoms, 48 k-points, bands at 2 k-points): 45 s on 16 vCPUs (Intel Xeon).", "Our DFT code, r²SCAN DFPT Γ-point phonons, permittivity and Born charges with their ground state (6 atoms, 72 k-points, further k-points of its own for the field's response): 37 s on 16 vCPUs (Intel Xeon).", "pydefect, finite-size charge corrections, 34 runs: 1 to 5 s each on 4 vCPUs (AMD EPYC), summing to 87 s.", "Its runs, timed or not, include those on the perfect crystal, and any on an element, but not those behind its hull of competing phases."]}}